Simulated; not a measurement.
{"formula": "PmHICl", "space_group": "R3m", "property": "band gap", "method": {"name": "HSE06, without phonons or spin–orbit coupling, but for the values that name the coupling", "program": "our DFT code"}, "notes": ["HSE06's band edges were sought on its k-mesh, at points where the ground state's bands lie at or near their edges, and where its own levels pointed to a narrower gap. So a place that symmetry doesn't fix is usually taken from those bands, and is only rough.", "Real 4f levels can lie within the gap, and absorb light below it.", "Coordinates of k are in the reciprocal axes of the conventional cell.", "The remaining notes are on the crystal's structure and ground state.", "Pm is calculated as trivalent, with its 4f electrons held in the core, so their moment and levels are left out. Its PAW file is pslibrary's, regenerated with an added f projector that was set by agreement with VASP.", "The ground state's values with spin–orbit coupling are our DFT code's without it, plus the changes that VASP finds in r²SCAN, since our DFT code can't add it with our PAW files that hold 4f electrons in the core."], "caution": "The crystal's structure or ground state is in some doubt; see the notes after the results.", "values": {"band_gap_eV": 4.32, "gap_type": "indirect", "valence_top_at": "near k = (0.01, 0.06, 1.47)", "conduction_bottom_at": "near k = (0.1, 0.1, 0)", "least_direct_gap_eV": 4.43, "least_direct_gap_at": "near k = (0.03, 0.02, 1.47)", "band_gap_with_spin_orbit_eV": 4.04, "least_direct_gap_with_spin_orbit_eV": 4.14}, "structure": {"cell": {"a": 3.983, "c": 21.353}, "sites": [["Pm", "3a", 0, 0, 0], ["H", "3a", 0, 0, 0.3357], ["I", "3a", 0, 0, 0.7695], ["Cl", "3a", 0, 0, 0.5865]], "relaxed_in": "r²SCAN+rVV10", "starting_structure": "a calculated one from the Alexandria database"}, "ground_state": {"method": "r²SCAN+rVV10", "program": "our DFT code", "energy_above_hull_meV_per_atom": 9, "band_gap_eV": 3.79, "band_gap_with_spin_orbit_eV": 3.51, "magnetic_order_without_4f_moments": "none"}, "notes_on_the_results": {"notes": ["The gap with spin–orbit coupling is HSE06's, less the 0.28 eV that the coupling takes from the gap in VASP's r²SCAN on this structure. That is only an estimate, and may be too wide, since VASP's band edges weren't searched for. The least direct gap with it is estimated in the same way. The coupling can't be added in our DFT code, since our PAW files with 4f electrons in the core are only scalar-relativistic.", "The remaining notes are on the crystal's structure and ground state.", "The ground state's band edges weren't searched for again with spin–orbit coupling, so its gap with that may be too wide."], "on_the_method": {"known_error": "In our tests on ten ionic halides to which it gave 4 to 6 eV, HSE06 was 1.1 to 2.6 eV narrower than the measured band gap."}}, "run_times": {"this_property": ["Our DFT code, HSE06 single point with band energies (4 atoms, 50 k-points, bands at 3 k-points): 12 s on 16 vCPUs (AMD EPYC)."]}}